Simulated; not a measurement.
{"series": "exchange with a surface group, as the reaction changes (crystal: AlN; face: (0001); cover of the other sites: H; other atom's group: H; at a surface Al atom, with one top atom in four uncovered)", "what_changes": "the reaction", "about": "These values are gathered from the members' own records, and the series may have further members that aren't given here. A pair of members is compared in the methods that have both. The methods disagree on it if two put it in opposite orders, each by more than any stated margin, and it's otherwise too close to tell if one is within that margin. Signs are counted likewise. A percentage is null where the mean size is within the margin. Agreement between methods doesn't show that they're right.", "quantities": [{"quantity": "the barrier from the lowest earlier minimum on the surface to the saddle, in eV", "methods_and_checks": ["Plane-wave PAW DFT on slabs in VASP 6.6.1, with no zero-point terms. A learned potential proposed the structures, r²SCAN+rVV10 converged them, and any other method is a single point on those. This sort of step hasn't been checked against measurements. Where 17 of our saddles' energies from the gas were set against experiments, mostly for small molecules on silicon and metals, r²SCAN+rVV10 was off by 0.38 eV on average (70% of their mean size), and too low in 16. On the same structures the error was 0.30 eV (55%) in rev-vdW-DF2, 0.28 eV (51%) in RPBE. These checks, and any counts of repeated searches, are from calculations in our DFT code, another code. On our DFT code's structures for 81 cases, VASP's barriers and energies differed from that code's by a mean 0.016 eV in r²SCAN+rVV10 (1.4% of their mean size), by 0.009 eV or less in HSE06-D3(BJ) and RPBE (under 1%), and by 0.031 eV in rev-vdW-DF2 (3%). In the 38 quickest of 64 cases that were repeated whole, r²SCAN+rVV10's values differed by a median 0.013 eV (1%). But three of those searches ended with another path or site, and had values up to fourfold, or 1.5 eV, apart. RPBE has no dispersion term, so can put a state that dispersion binds, as it does a large adsorbed molecule, far too high. The methods' agreement is therefore also counted without it."], "members": [{"member": "B(C₂H₅)₃(g) + NH₂* → NH(B(C₂H₅)₂)* + C₂H₆(g)", "note": "Its own record lists a doubt.", "r²SCAN+rVV10": 1.48, "HSE06-D3(BJ)": 1.54, "rev-vdW-DF2": 1.43, "RPBE": 1.39}, {"member": "H₂O(g) + Cl* → OH* + HCl(g)", "note": "No path was found."}, {"member": "H₂O(g) + C₂H₅* → OH* + C₂H₆(g)", "note": "Its own record lists a doubt. It counts from the gas bound at another site.", "r²SCAN+rVV10": 0.81, "HSE06-D3(BJ)": 0.87, "rev-vdW-DF2": 0.76, "RPBE": 0.62}, {"member": "N₂H₄(g) + Cl* → N₂H₃* + HCl(g)", "note": "No path was found."}, {"member": "N₂H₄(g) + C₂H₅* → N₂H₃* + C₂H₆(g)", "note": "Its own record lists a doubt. In its lowest product a covering atom has changed its site.", "r²SCAN+rVV10": 1.5, "HSE06-D3(BJ)": 1.63, "rev-vdW-DF2": 1.46, "RPBE": 1.6}, {"member": "N₂H₄(g) + H* → N₂H₃* + H₂(g)", "note": "Its own record lists a doubt.", "r²SCAN+rVV10": 0.54, "HSE06-D3(BJ)": 0.59, "rev-vdW-DF2": 0.51, "RPBE": 0.51}, {"member": "SiH₂Cl₂(g) + NH₂* → NH(SiH₂Cl)* + HCl(g)", "note": "No path was found."}, {"member": "Zn(C₂H₅)₂(g) + NH₂* → NH(ZnC₂H₅)* + C₂H₆(g)", "note": "Only a later part of the step has a saddle."}], "agreement": {"margin": 0.03, "all methods but RPBE": {"on_each_member's_sign": {"agree": 4, "disagree": 0}, "on_each_pair's_order": {"agree": 5, "disagree": 0, "too_close_to_tell": 1}}, "all methods": {"on_each_member's_sign": {"agree": 4, "disagree": 0}, "on_each_pair's_order": {"agree": 5, "disagree": 0, "too_close_to_tell": 1}}, "HSE06-D3(BJ) against r²SCAN+rVV10": {"on_each_member's_sign": {"agree": 4, "disagree": 0}, "on_each_pair's_order": {"agree": 5, "disagree": 0, "too_close_to_tell": 1}, "mean_difference": 0.075, "mean_absolute_difference_as_percent_of_the_mean_size": 6.9, "mean_absolute_difference_in_changes_between_members_as_percent_of_their_mean_size": 6.8}, "rev-vdW-DF2 against r²SCAN+rVV10": {"on_each_member's_sign": {"agree": 4, "disagree": 0}, "on_each_pair's_order": {"agree": 5, "disagree": 0, "too_close_to_tell": 1}, "mean_difference": -0.0425, "mean_absolute_difference_as_percent_of_the_mean_size": 3.9, "mean_absolute_difference_in_changes_between_members_as_percent_of_their_mean_size": 2.0}, "RPBE against r²SCAN+rVV10": {"on_each_member's_sign": {"agree": 4, "disagree": 0}, "on_each_pair's_order": {"agree": 5, "disagree": 0, "too_close_to_tell": 1}, "mean_difference": -0.0525, "mean_absolute_difference_as_percent_of_the_mean_size": 9.5, "mean_absolute_difference_in_changes_between_members_as_percent_of_their_mean_size": 26.2}}}, {"quantity": "the largest rise on the whole way from the reactants to the products, any desorption included, in eV", "methods_and_checks": ["Plane-wave PAW DFT on slabs in VASP 6.6.1, with no zero-point terms. A learned potential proposed the structures, r²SCAN+rVV10 converged them, and any other method is a single point on those. This sort of step hasn't been checked against measurements. Where 17 of our saddles' energies from the gas were set against experiments, mostly for small molecules on silicon and metals, r²SCAN+rVV10 was off by 0.38 eV on average (70% of their mean size), and too low in 16. On the same structures the error was 0.30 eV (55%) in rev-vdW-DF2, 0.28 eV (51%) in RPBE. These checks, and any counts of repeated searches, are from calculations in our DFT code, another code. On our DFT code's structures for 81 cases, VASP's barriers and energies differed from that code's by a mean 0.016 eV in r²SCAN+rVV10 (1.4% of their mean size), by 0.009 eV or less in HSE06-D3(BJ) and RPBE (under 1%), and by 0.031 eV in rev-vdW-DF2 (3%). In the 38 quickest of 64 cases that were repeated whole, r²SCAN+rVV10's values differed by a median 0.013 eV (1%). But three of those searches ended with another path or site, and had values up to fourfold, or 1.5 eV, apart. RPBE has no dispersion term, so can put a state that dispersion binds, as it does a large adsorbed molecule, far too high. The methods' agreement is therefore also counted without it."], "members": [{"member": "B(C₂H₅)₃(g) + NH₂* → NH(B(C₂H₅)₂)* + C₂H₆(g)", "note": "Its own record lists a doubt.", "r²SCAN+rVV10": 1.48, "HSE06-D3(BJ)": 1.54, "rev-vdW-DF2": 1.43, "RPBE": 1.98}, {"member": "H₂O(g) + Cl* → OH* + HCl(g)", "note": "No path was found."}, {"member": "H₂O(g) + C₂H₅* → OH* + C₂H₆(g)", "note": "Its value was withheld."}, {"member": "N₂H₄(g) + Cl* → N₂H₃* + HCl(g)", "note": "No path was found."}, {"member": "N₂H₄(g) + C₂H₅* → N₂H₃* + C₂H₆(g)", "note": "Its own record lists a doubt. In its lowest product a covering atom has changed its site.", "r²SCAN+rVV10": 1.5, "HSE06-D3(BJ)": 1.63, "rev-vdW-DF2": 1.46, "RPBE": 1.6}, {"member": "N₂H₄(g) + H* → N₂H₃* + H₂(g)", "note": "Its own record lists a doubt.", "r²SCAN+rVV10": 0.54, "HSE06-D3(BJ)": 0.59, "rev-vdW-DF2": 0.51, "RPBE": 0.51}, {"member": "SiH₂Cl₂(g) + NH₂* → NH(SiH₂Cl)* + HCl(g)", "note": "No path was found."}, {"member": "Zn(C₂H₅)₂(g) + NH₂* → NH(ZnC₂H₅)* + C₂H₆(g)", "note": "Only a later part of the step has a saddle."}], "agreement": {"margin": 0.03, "all methods but RPBE": {"on_each_member's_sign": {"agree": 3, "disagree": 0}, "on_each_pair's_order": {"agree": 2, "disagree": 0, "too_close_to_tell": 1}}, "all methods": {"on_each_member's_sign": {"agree": 3, "disagree": 0}, "on_each_pair's_order": {"agree": 2, "disagree": 1}}, "HSE06-D3(BJ) against r²SCAN+rVV10": {"on_each_member's_sign": {"agree": 3, "disagree": 0}, "on_each_pair's_order": {"agree": 2, "disagree": 0, "too_close_to_tell": 1}, "mean_difference": 0.08, "mean_absolute_difference_as_percent_of_the_mean_size": 6.8, "mean_absolute_difference_in_changes_between_members_as_percent_of_their_mean_size": 8.3}, "rev-vdW-DF2 against r²SCAN+rVV10": {"on_each_member's_sign": {"agree": 3, "disagree": 0}, "on_each_pair's_order": {"agree": 2, "disagree": 0, "too_close_to_tell": 1}, "mean_difference": -0.04, "mean_absolute_difference_as_percent_of_the_mean_size": 3.4, "mean_absolute_difference_in_changes_between_members_as_percent_of_their_mean_size": 2.1}, "RPBE against r²SCAN+rVV10": {"on_each_member's_sign": {"agree": 3, "disagree": 0}, "on_each_pair's_order": {"agree": 2, "disagree": 0, "too_close_to_tell": 1}, "mean_difference": 0.19, "mean_absolute_difference_as_percent_of_the_mean_size": 17.9, "mean_absolute_difference_in_changes_between_members_as_percent_of_their_mean_size": 55.2}}}, {"quantity": "the saddle's energy from the gas, in eV", "methods_and_checks": ["Plane-wave PAW DFT on slabs in VASP 6.6.1, with no zero-point terms. A learned potential proposed the structures, r²SCAN+rVV10 converged them, and any other method is a single point on those. This sort of step hasn't been checked against measurements. Where 17 of our saddles' energies from the gas were set against experiments, mostly for small molecules on silicon and metals, r²SCAN+rVV10 was off by 0.38 eV on average (70% of their mean size), and too low in 16. On the same structures the error was 0.30 eV (55%) in rev-vdW-DF2, 0.28 eV (51%) in RPBE. These checks, and any counts of repeated searches, are from calculations in our DFT code, another code. On our DFT code's structures for 81 cases, VASP's barriers and energies differed from that code's by a mean 0.016 eV in r²SCAN+rVV10 (1.4% of their mean size), by 0.009 eV or less in HSE06-D3(BJ) and RPBE (under 1%), and by 0.031 eV in rev-vdW-DF2 (3%). In the 38 quickest of 64 cases that were repeated whole, r²SCAN+rVV10's values differed by a median 0.013 eV (1%). But three of those searches ended with another path or site, and had values up to fourfold, or 1.5 eV, apart. RPBE has no dispersion term, so can put a state that dispersion binds, as it does a large adsorbed molecule, far too high. The methods' agreement is therefore also counted without it."], "members": [{"member": "B(C₂H₅)₃(g) + NH₂* → NH(B(C₂H₅)₂)* + C₂H₆(g)", "note": "Its own record lists a doubt.", "r²SCAN+rVV10": 0.62, "HSE06-D3(BJ)": 0.47, "rev-vdW-DF2": 0.64, "RPBE": 1.98}, {"member": "H₂O(g) + Cl* → OH* + HCl(g)", "note": "No path was found."}, {"member": "H₂O(g) + C₂H₅* → OH* + C₂H₆(g)", "note": "Its own record lists a doubt.", "r²SCAN+rVV10": -1.38, "HSE06-D3(BJ)": -1.2, "rev-vdW-DF2": -1.21, "RPBE": -0.82}, {"member": "N₂H₄(g) + Cl* → N₂H₃* + HCl(g)", "note": "No path was found."}, {"member": "N₂H₄(g) + C₂H₅* → N₂H₃* + C₂H₆(g)", "note": "Its own record lists a doubt. In its lowest product a covering atom has changed its site.", "r²SCAN+rVV10": -1.09, "HSE06-D3(BJ)": -0.94, "rev-vdW-DF2": -0.92, "RPBE": -0.01}, {"member": "N₂H₄(g) + H* → N₂H₃* + H₂(g)", "note": "Its own record lists a doubt.", "r²SCAN+rVV10": -3.04, "HSE06-D3(BJ)": -2.87, "rev-vdW-DF2": -2.78, "RPBE": -1.87}, {"member": "SiH₂Cl₂(g) + NH₂* → NH(SiH₂Cl)* + HCl(g)", "note": "No path was found."}, {"member": "Zn(C₂H₅)₂(g) + NH₂* → NH(ZnC₂H₅)* + C₂H₆(g)", "note": "Only a later part of the step has a saddle."}], "agreement": {"margin": 0.03, "all methods but RPBE": {"on_each_member's_sign": {"agree": 4, "disagree": 0}, "on_each_pair's_order": {"agree": 6, "disagree": 0}}, "all methods": {"on_each_member's_sign": {"agree": 3, "disagree": 0, "too_close_to_tell": 1}, "on_each_pair's_order": {"agree": 6, "disagree": 0}}, "HSE06-D3(BJ) against r²SCAN+rVV10": {"on_each_member's_sign": {"agree": 4, "disagree": 0}, "on_each_pair's_order": {"agree": 6, "disagree": 0}, "mean_difference": 0.0875, "mean_absolute_difference_as_percent_of_the_mean_size": 10.6, "mean_absolute_difference_in_changes_between_members_as_percent_of_their_mean_size": 9.0}, "rev-vdW-DF2 against r²SCAN+rVV10": {"on_each_member's_sign": {"agree": 4, "disagree": 0}, "on_each_pair's_order": {"agree": 6, "disagree": 0}, "mean_difference": 0.155, "mean_absolute_difference_as_percent_of_the_mean_size": 10.1, "mean_absolute_difference_in_changes_between_members_as_percent_of_their_mean_size": 6.4}, "RPBE against r²SCAN+rVV10": {"on_each_member's_sign": {"agree": 3, "disagree": 0, "too_close_to_tell": 1}, "on_each_pair's_order": {"agree": 6, "disagree": 0}, "mean_absolute_difference_as_percent_of_the_mean_size": 68.0, "mean_absolute_difference_in_changes_between_members_as_percent_of_their_mean_size": 22.1}}}, {"quantity": "the adsorption energy, in eV", "methods_and_checks": ["Plane-wave PAW DFT on slabs in VASP 6.6.1, with no zero-point terms. A learned potential proposed the structures, r²SCAN+rVV10 converged them, and any other method is a single point on those. This sort of step hasn't been checked against measurements. Where 17 of our saddles' energies from the gas were set against experiments, mostly for small molecules on silicon and metals, r²SCAN+rVV10 was off by 0.38 eV on average (70% of their mean size), and too low in 16. On the same structures the error was 0.30 eV (55%) in rev-vdW-DF2, 0.28 eV (51%) in RPBE. These checks, and any counts of repeated searches, are from calculations in our DFT code, another code. On our DFT code's structures for 81 cases, VASP's barriers and energies differed from that code's by a mean 0.016 eV in r²SCAN+rVV10 (1.4% of their mean size), by 0.009 eV or less in HSE06-D3(BJ) and RPBE (under 1%), and by 0.031 eV in rev-vdW-DF2 (3%). In the 38 quickest of 64 cases that were repeated whole, r²SCAN+rVV10's values differed by a median 0.013 eV (1%). But three of those searches ended with another path or site, and had values up to fourfold, or 1.5 eV, apart. RPBE has no dispersion term, so can put a state that dispersion binds, as it does a large adsorbed molecule, far too high. The methods' agreement is therefore also counted without it."], "members": [{"member": "B(C₂H₅)₃(g) + NH₂* → NH(B(C₂H₅)₂)* + C₂H₆(g)", "note": "Its own record lists a doubt. In its adsorbed state a bond of the surface's own has already changed.", "r²SCAN+rVV10": -0.86, "HSE06-D3(BJ)": -1.08, "rev-vdW-DF2": -0.79, "RPBE": 0.59}, {"member": "H₂O(g) + Cl* → OH* + HCl(g)", "r²SCAN+rVV10": -2.37, "HSE06-D3(BJ)": -2.25, "rev-vdW-DF2": -2.14, "RPBE": -1.58}, {"member": "H₂O(g) + C₂H₅* → OH* + C₂H₆(g)", "note": "Its own record lists a doubt.", "r²SCAN+rVV10": -2.18, "HSE06-D3(BJ)": -2.07, "rev-vdW-DF2": -1.97, "RPBE": -1.45}, {"member": "N₂H₄(g) + Cl* → N₂H₃* + HCl(g)", "note": "Its own record lists a doubt. In its adsorbed state a bond of the surface's own has already changed.", "r²SCAN+rVV10": -3.7, "HSE06-D3(BJ)": -3.6, "rev-vdW-DF2": -3.42, "RPBE": -2.49}, {"member": "N₂H₄(g) + C₂H₅* → N₂H₃* + C₂H₆(g)", "note": "Its own record lists a doubt. In its lowest product a covering atom has changed its site.", "r²SCAN+rVV10": -2.6, "HSE06-D3(BJ)": -2.56, "rev-vdW-DF2": -2.38, "RPBE": -1.61}, {"member": "N₂H₄(g) + H* → N₂H₃* + H₂(g)", "note": "Its own record lists a doubt. In its adsorbed state a bond of the surface's own has already changed.", "r²SCAN+rVV10": -3.57, "HSE06-D3(BJ)": -3.46, "rev-vdW-DF2": -3.29, "RPBE": -2.37}, {"member": "Zn(C₂H₅)₂(g) + NH₂* → NH(ZnC₂H₅)* + C₂H₆(g)", "note": "Its own record lists a doubt. Its path starts with one bond already parted, for which no saddle was located. Its barrier is out of a deeper well, in which a ligand has passed to the surface.", "r²SCAN+rVV10": -1.85, "HSE06-D3(BJ)": -1.91, "rev-vdW-DF2": -1.48, "RPBE": -0.25}], "agreement": {"margin": 0.03, "all methods but RPBE": {"on_each_member's_sign": {"agree": 7, "disagree": 0}, "on_each_pair's_order": {"agree": 21, "disagree": 0}}, "all methods": {"on_each_member's_sign": {"agree": 6, "disagree": 1}, "on_each_pair's_order": {"agree": 20, "disagree": 0, "too_close_to_tell": 1}}, "HSE06-D3(BJ) against r²SCAN+rVV10": {"on_each_member's_sign": {"agree": 7, "disagree": 0}, "on_each_pair's_order": {"agree": 21, "disagree": 0}, "mean_difference": 0.0286, "mean_absolute_difference_as_percent_of_the_mean_size": 4.4, "mean_absolute_difference_in_changes_between_members_as_percent_of_their_mean_size": 11.6}, "rev-vdW-DF2 against r²SCAN+rVV10": {"on_each_member's_sign": {"agree": 7, "disagree": 0}, "on_each_pair's_order": {"agree": 21, "disagree": 0}, "mean_difference": 0.237, "mean_absolute_difference_as_percent_of_the_mean_size": 9.7, "mean_absolute_difference_in_changes_between_members_as_percent_of_their_mean_size": 8.9}, "RPBE against r²SCAN+rVV10": {"on_each_member's_sign": {"agree": 6, "disagree": 1}, "on_each_pair's_order": {"agree": 20, "disagree": 0, "too_close_to_tell": 1}, "mean_difference": 1.14, "mean_absolute_difference_as_percent_of_the_mean_size": 46.5, "mean_absolute_difference_in_changes_between_members_as_percent_of_their_mean_size": 33.5}}}, {"quantity": "the reaction energy, in eV"}]}